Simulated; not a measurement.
{"formula": "Re2P", "space_group": "Pnma", "property": "the elastic constants, and the bulk, shear and Young's moduli", "method": {"name": "small strains, starting from the crystal as relaxed in PBE", "program": "our DFT code", "run_in": "PBE", "as_run": ["Our DFT code strained the relaxed crystal, in PBE."], "in_general": "The cell is strained slightly along each independent direction, its atoms are relaxed, and the elastic constants are read from the stresses, in the ground state's own method and magnetic order. The moduli are Hill's means for a dense polycrystal at 0 K. They say how a perfect crystal gives at first, and nothing of when it yields or breaks. Our DFT code, VASP or ABINIT gives the forces and stresses, and our own scripts fit the constants to them. Outside our DFT code they also relax the atoms, and they correct VASP's stress for its cutoff."}, "notes": ["Our DFT code strained the relaxed crystal, in PBE."], "values": {"bulk_modulus_in_GPa": 299, "shear_modulus_in_GPa": 185, "Young's_modulus_in_GPa": 460}, "structure": {"cell": {"a": 5.566, "b": 2.956, "c": 10.108}, "sites": [["Re", "4c", 0.1467, 0.25, 0.2132], ["Re", "4c", 0.174, 0.25, 0.9353], ["P", "4c", 0.0973, 0.25, 0.6019]], "relaxed_in": "PBE", "starting_structure": "a measured one from the Crystallography Open Database"}, "notes_on_the_results": {"notes": ["Elastic constants in GPa (atoms relaxed under strains of about 2%, x along a and y in the plane of a and b): C₁₁ = 632, C₁₂ = 203, C₁₃ = 188, C₂₂ = 494, C₂₃ = 156, C₃₃ = 498, C₄₄ = 209, C₅₅ = 185, C₆₆ = 176.", "A polycrystal, by Hill's mean: bulk modulus 299 GPa, shear modulus 185 GPa, Young's modulus 460 GPa, Poisson's ratio 0.24."]}, "run_times": {"this_calculation": ["Our DFT code, PBE relaxation in a fixed cell for the elastic constants, 6 runs (12 atoms, 1,932 k-points): from 81 s (6 steps) to 3.0 min (7 steps) on 16 vCPUs, summing to 14 min."]}}